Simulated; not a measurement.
{"formula": "CaNi6Sn6", "space_group": "Immm", "property": "plasma frequency and Fermi velocity", "method": {"name": "r²SCAN", "program": "The DFT code and BoltzTraP2 26.3.1", "known_error": "In our tests on 28 metals, its plasma frequencies missed the measured ones by 13% in the median and were mostly too high, most of all in the magnets Fe and FeSn, at 1.7 and 2.6 times the measured."}, "notes": ["BoltzTraP2 interpolated the bands from 407 irreducible k-points. The sums over the Fermi surface are at 300 K, without spin–orbit coupling. The plasma frequency is Drude's, unscreened. All electrons are taken to have one mean free path λ, which isn't calculated. Correlations that make electrons heavier are left out."], "values": {"plasma_frequency_eV": 3.14, "rms_fermi_velocity_1e5_m_per_s": 3.17, "resistivity_times_mean_free_path_1e-16_ohm_m2": 17.2, "lowest_plasma_frequency_eV": 2.5, "highest_plasma_frequency_eV": 3.91, "resistivity_times_mean_free_path_along_best_axis_1e-16_ohm_m2": 11.9, "resistivity_times_mean_free_path_along_worst_axis_1e-16_ohm_m2": 24.9}, "structure": {"cell": {"a": 5.39, "b": 8.594, "c": 9.288}, "sites": [["Ca", "2a", 0, 0, 0], ["Ni", "4h", 0, 0.2492, 0.5], ["Ni", "8k", 0.25, 0.25, 0.25], ["Sn", "4g", 0, 0.3358, 0], ["Sn", "4i", 0, 0, 0.3358], ["Sn", "4j", 0.5, 0, 0.1689]], "relaxed_in": "r²SCAN", "starting_structure": "a calculated one from the Alexandria database"}, "ground_state": {"method": "r²SCAN", "program": "dft", "energy_above_hull_meV_per_atom": 73, "magnetic_order": "none"}, "notes_on_the_results": {"notes": ["The plasma frequency is 3.91 eV along b, 2.84 along c and 2.50 along a, with a root mean square of 3.14. On their own k-mesh, these sums have 0.62 states per eV and atom at the Fermi level.", "The resistivity times λ is 11.9 × 10⁻¹⁶ Ω m² along b, 20.1 along c and 24.9 along a, with a harmonic mean of 17.2."]}, "run_times": {"this_property": ["r²SCAN single point with band energies, 5 runs (13 atoms, 256 k-points): from 8 s (bands at 71 k-points) to 37 s (bands at 163 k-points) on 16 vCPUs, summing to 91 s.", "BoltzTraP2, band interpolation and Boltzmann transport, 3 runs (13 atoms, 6 bands): from 3 s (71 irreducible k-points) to 5 s (407 irreducible k-points) on 4 vCPUs (AMD EPYC), summing to 12 s.", "Together these used 25 vCPU-minutes."]}}